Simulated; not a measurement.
{"formula": "TiRh2Ir", "space_group": "P4/mmm", "property": "electric field gradients and quadrupole couplings", "method": {"name": "r²SCAN", "program": "dft", "known_error": "These runs use's own PAW data, which differ from the ground state's."}, "notes": ["The gradients are for atoms at rest. Vzz is the tensor's principal value of largest size. A coupling is the size of eQVzz/h, for the isotope's tabulated quadrupole moment Q (Stone, IAEA, INDC(NDS)-0833, 2021).", "Spin–orbit coupling is left out, which can move the gradients at and beside Ir. In our tests it moved some heavy elements' by next to nothing, and Bi's in Bi₂Se₃ by over half."], "caution": "Some of these results are doubtful; see the notes after them.", "values": {"sites": {"Ti": {"Vzz_1e21_V_per_m2": 0.74, "asymmetry": 0.0, "isotope": "49Ti", "quadrupole_coupling_size_MHz": 4.42, "highest_NQR_line_MHz": 0.947}, "Rh": {"Vzz_1e21_V_per_m2": -2.74, "asymmetry": 0.24}, "Ir": {"Vzz_1e21_V_per_m2": -7.63, "asymmetry": 0.0, "Vzz_axis": "along c", "isotope": "191Ir", "quadrupole_coupling_size_MHz": 150, "highest_NQR_line_MHz": 75.2}}}, "structure": {"cell": {"a": 3.823, "c": 3.845}, "sites": [["Ti", "1a", 0, 0, 0], ["Rh", "2e", 0, 0.5, 0.5], ["Ir", "1c", 0.5, 0.5, 0]], "relaxed_in": "r²SCAN", "starting_structure": "a calculated one from the Open Quantum Materials Database"}, "ground_state": {"method": "r²SCAN", "program": "dft", "energy_above_hull_meV_per_atom": 0, "magnetic_order": "none"}, "notes_on_the_results": {"notes": ["By Löwdin's projections in the DFT code, Ir's d orbitals hold 7.93 electrons, and dxy + dx²−y² − (dxz + dyz)/2 − dz² is +0.06, with z along the axis of Vzz. These counts move charge from anions to cations, so they compare only between sites with like neighbours, and to about 0.03 electron. A positive imbalance makes Vzz more positive, but uneven p orbitals, which aren't counted, often outweigh it.", "The gradient at Ir is less sure than the known error says.", "At Ti and Rh, a coarser mesh of k-points may change the gradient by up to a quarter, or by 0.04 × 10²¹ V/m² where it is small."]}, "run_times": {"this_property": ["r²SCAN single point with electric field gradients (4 atoms, 17,640 k-points): 1.8 min on 4 vCPUs (Intel Xeon).", "r²SCAN single point with electric field gradients on a coarser k-mesh as a check (4 atoms, 6,750 k-points): 28 s on 4 vCPUs (Intel Xeon).", "r²SCAN single point (4 atoms, 3,456 k-points): 22 s on 4 vCPUs (AMD EPYC).", "Together these used 11 vCPU-minutes."]}}